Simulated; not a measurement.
{"subject": "Diffusion of Ti along the Σ13 (510)[001] symmetric tilt boundary of Al (fcc)", "series": ["Solutes and the host's own atoms diffusing along the Σ13 (510)[001] symmetric tilt boundary of Al (fcc), in which the moving element changes", "Diffusion of Ti along grain boundaries of Al (fcc), in which the boundary changes", "Diffusion of Ti along the Σ13 (510)[001] symmetric tilt boundary of metals, in which the host changes"], "method": "Plane-wave PAW r²SCAN, at a cutoff of 360 eV, with no spin–orbit coupling, zero-point energy, tunnelling or entropy. The periodic cell has 204 sites and one defect, 10.2 Å from its images. Its size is fixed, as are the atoms at its second boundary, 13.7 Å away. The perfect crystal's cell has 108 sites, and meshes that are about as dense. The perfect crystal's lowest form was also relaxed in r²SCAN in a cell of 256 sites. That changes its lowest energy by -0.12 eV in r²SCAN, and the segregation energies count from there. PBEsol and RPBE take r²SCAN's change. The perfect crystal's barriers are still the smaller cell's. A learned potential proposed the defect's forms and the hops between them, some of several atoms at once, within about 4.5 Å of the boundary. An optimiser of ours then relaxed on r²SCAN's forces the forms that might be lowest, and the forms and saddles of the lowest routes, aiming at 0.03 eV/Å, on 3 k-points and with a Gaussian smearing of 0.25 eV. Those runs had no spin. It passed by those of the host's hops that the potential, corrected by the case's DFT results, put about 0.3 eV or more under their route's top. Hops in which atoms pass from site to site in a ring round the cell were left out. Each relaxed hop was traced from end to end, in steps that move no atom by more than about 1 Å, so a short one may have no points but its ends and its top. No frequencies were calculated. Each energy is a single point on 18 k-points, with a search for lower electronic states, extrapolated from a smearing of 0.15 eV. There the program solves a few k-points and interpolates to the rest, and the search's trials take a coarser mesh. The other methods are such single points on r²SCAN's deciding structures, on 18 k-points, scaled to their own volume of Al: PBEsol (330 eV, lengths × 1.0048) and RPBE (330 eV, lengths × 1.0177). Lengths, charges and moments are r²SCAN's. A route is a chain of hops that carries Ti on without end, at least partly along the named direction, and its migration barrier is its highest point over that defect's lowest form. A guest and its vacancy or extra atom travel together, within about half the cell's width, so routes on which they part are left out. Each activation energy counts from the lowest state in its own cell, so where the boundary binds the mover it can have a higher one than the crystal and still carry more. An activation energy adds the cost of forming that defect from the lowest state of Ti in the same cell, with the host's atoms taken from or given to the perfect crystal.", "known_errors": "In random cases without a gap, a second search, twice as hard and on another potential, changed the easiest direction's value by 0.03 eV on average (2% of the mean value), and by over 0.1 eV in 4 of 32, and the other direction's by 0.02 eV on average (1% of the mean value), and by over 0.1 eV in 3 of 32. In tests, mostly of metals' grain boundaries, a new search in a cell of about twice the area changed the easiest direction's value by 0.15 eV on average (8% of the mean value), and by over 0.1 eV in 7 of 12, and the other direction's by 0.13 eV on average (6% of the mean value), and by over 0.1 eV in 3 of 11. One ordered boundary or interface at 0 K isn't a real one, which is more disordered and has many routes. Ti in Al still feels its images in these cells. ", "lab_check": "This sort missed its lab check, of activation energies in metals. Differences between guests in one metal were off by 0.41 eV, or 148% of their measured size. Differences between metals' self-diffusion were off by 0.50 eV, or 54% of their measured size. Most guests' measurements are of the triple product, which includes segregation, and were compared with the route's top over the guest in the perfect crystal. The median of three of our higher-energy boundaries stood for a polycrystal. Each was taken in its easiest direction, though a real polycrystal needs the harder ones too.", "clean_boundary": {"method": "r²SCAN", "crystal": "fcc", "sigma": 13, "disorientation_deg": 22.62, "energy_J_m2": 0.67, "excess_volume_A": 0.38, "work_of_separation_J_m2": 1.64, "roomiest_hole_radius_A": 2.31, "roomiest_hole_radius_in_the_bulk_A": 2.0, "repeat_in_coincidence_cells": 1, "found_by": "A search of 1,780 trials on interatomic potentials, ranked by the learned PET-MAD, varied the grains' slide, the boundary's number of atoms and its repeat, at the crystal's composition. r²SCAN relaxed the lowest candidates, and this is the lowest of those that ended soundly, or the simplest that ties with it. Another form lies within 3% of its energy."}, "doubts": ["Some of these results are doubtful; see the notes after them."], "in_the_perfect_crystal": [{"defect": "Ti on a site", "searched": {"PET-MAD": {"starts": 5, "forms": 1}, "r²SCAN": {"forms": 1}}, "forms": [{"form": "A", "Ti": {"neighbours_A": {"Al": [2.8, 2.8, 2.8, 2.8, 2.8, 2.8, 2.8, 2.8, 2.8, 2.8, 2.81, 2.81]}, "next_atom_beyond_those_A": 4.01, "Voronoi_volume_A3": 15.6, "from_the_nearest_Al_site_A": 0.0}, "over_the_lowest_form_eV": {"r²SCAN": 0.0}}], "lowest_form_over_the_lowest_state_of_Ti_here_eV": {"r²SCAN": 0.0, "PBEsol": 0.0, "RPBE": 0.0}}, {"defect": "Ti in place of Al, with one Al vacancy", "searched": {"PET-MAD": {"starts": 20, "forms": 5, "paths": 15}, "r²SCAN": {"forms": 4, "paths": 1}}, "forms": [{"form": "A", "Ti": {"neighbours_A": {"Al": [2.79, 2.79, 2.8, 2.8, 2.8, 2.8, 2.8, 2.8, 2.82, 2.82, 2.82, 2.82]}, "next_atom_beyond_those_A": 3.99, "Voronoi_volume_A3": 15.6, "from_the_nearest_Al_site_A": 0.03}, "emptiest_Al_site_before_it_was_emptied": {"neighbours_A": {"Al": [2.82, 2.82, 2.82, 2.82, 2.82, 2.82, 2.82, 2.82, 2.82, 2.82, 2.82, 2.82]}, "next_atom_beyond_those_A": 3.99, "Voronoi_volume_A3": 15.9}, "nearest_atom_to_that_site_now_A": 2.77, "Ti_to_that_A": 3.96, "over_the_lowest_form_eV": {"r²SCAN": 0.0}}, {"form": "B", "Ti": {"neighbours_A": {"Al": [2.79, 2.79, 2.79, 2.79, 2.79, 2.8, 2.8, 2.8, 2.8, 2.8, 2.8]}, "next_atom_beyond_those_A": 3.94, "Voronoi_volume_A3": 16.6, "from_the_nearest_Al_site_A": 0.0}, "emptiest_Al_site_before_it_was_emptied": {"neighbours_A": {"Al": [2.82, 2.82, 2.82, 2.82, 2.82, 2.82, 2.82, 2.82, 2.82, 2.82, 2.82, 2.82]}, "next_atom_beyond_those_A": 3.99, "Voronoi_volume_A3": 15.9}, "nearest_atom_to_that_site_now_A": 2.75, "Ti_to_that_A": 2.83, "over_the_lowest_form_eV": {"r²SCAN": 0.34}}], "lowest_form_over_the_lowest_state_of_Ti_here_eV": {"r²SCAN": 0.64, "PBEsol": 0.69, "RPBE": 0.57}, "main_hops": [{"hop": 1, "between_forms": ["B", "B"], "atoms_that_move_A": [["Ti", 2.83]], "Ti_at_the_top": {"neighbours_A": {"Al": [2.62, 2.62, 2.62, 2.62, 3.01, 3.01, 3.01, 3.02]}, "next_atom_beyond_those_A": 3.66, "Voronoi_volume_A3": 19.8}, "top_over_its_two_ends_eV": {"r²SCAN": [1.34, 1.34]}, "top_over_the_lowest_form_eV": {"r²SCAN": 1.68}}], "lowest_route_in_any_direction": {"hops_in_a_repeat": 4, "repeat_A": 2.83, "highest_hop": 1, "migration_barrier_eV": {"r²SCAN": 1.68, "PBEsol": 1.58, "RPBE": 1.48}}}, {"defect": "Ti as an interstitial, or on a site beside an interstitial Al atom", "not_calculated": "The learned potential put this defect's forms, and any routes that it found, over 1 eV above another's."}], "at_the_boundary": [{"defect": "Ti on a site", "searched": {"PET-MAD": {"starts": 39, "forms": 23}, "r²SCAN": {"forms": 2}}, "forms": [{"form": "A", "Ti": {"height_A": 0.14, "neighbours_A": {"Al": [2.73, 2.73, 2.78, 2.78, 2.79, 2.81, 2.81, 2.81, 2.81, 2.81, 2.86, 2.86]}, "next_atom_beyond_those_A": 3.99, "Voronoi_volume_A3": 15.5, "from_the_nearest_Al_site_A": 0.09}, "over_the_lowest_form_eV": {"r²SCAN": 0.0}}, {"form": "B", "Ti": {"height_A": 4.48, "neighbours_A": {"Al": [2.73, 2.77, 2.77, 2.79, 2.79, 2.8, 2.82, 2.82, 2.83, 2.83, 2.83, 2.84]}, "next_atom_beyond_those_A": 3.93, "Voronoi_volume_A3": 15.6, "from_the_nearest_Al_site_A": 0.02}, "over_the_lowest_form_eV": {"r²SCAN": 0.08}}], "lowest_form_over_the_lowest_state_of_Ti_here_eV": {"r²SCAN": 0.0, "PBEsol": 0.0, "RPBE": 0.0}}, {"defect": "Ti in place of Al, with one Al vacancy", "searched": {"PET-MAD": {"starts": 292, "forms": 349, "paths": 535}, "r²SCAN": {"forms": 27, "paths": 12, "further_tops_looked_at": 9}}, "forms": [{"form": "A", "Ti": {"height_A": 0.14, "neighbours_A": {"Al": [2.73, 2.73, 2.78, 2.79, 2.79, 2.8, 2.8, 2.81, 2.81, 2.81, 2.87, 2.87]}, "next_atom_beyond_those_A": 3.98, "Voronoi_volume_A3": 15.5, "from_the_nearest_Al_site_A": 0.1}, "emptiest_Al_site_before_it_was_emptied": {"height_A": 0.15, "neighbours_A": {"Al": [2.65, 2.66, 2.66, 2.66, 2.67, 2.67, 2.67, 2.71, 2.8, 2.8]}, "next_atom_beyond_those_A": 3.65, "Voronoi_volume_A3": 14.9}, "nearest_atom_to_that_site_now_A": 2.46, "Ti_to_that_A": 6.26, "over_the_lowest_form_eV": {"r²SCAN": 0.0}}, {"form": "B", "Ti": {"height_A": 3.34, "neighbours_A": {"Al": [2.73, 2.73, 2.74, 2.79, 2.8, 2.8, 2.81, 2.81, 2.81, 2.83, 2.83, 2.85]}, "next_atom_beyond_those_A": 3.96, "Voronoi_volume_A3": 15.4, "from_the_nearest_Al_site_A": 0.1}, "emptiest_Al_site_before_it_was_emptied": {"height_A": 0.15, "neighbours_A": {"Al": [2.65, 2.66, 2.66, 2.66, 2.67, 2.67, 2.67, 2.71, 2.8, 2.8]}, "next_atom_beyond_those_A": 3.65, "Voronoi_volume_A3": 14.9}, "nearest_atom_to_that_site_now_A": 2.42, "Ti_to_that_A": 3.55, "over_the_lowest_form_eV": {"r²SCAN": 0.05}}, {"form": "C", "Ti": {"height_A": 3.66, "neighbours_A": {"Al": [2.73, 2.73, 2.74, 2.8, 2.8, 2.8, 2.8, 2.81, 2.82, 2.83, 2.83, 2.85]}, "next_atom_beyond_those_A": 3.96, "Voronoi_volume_A3": 15.4, "from_the_nearest_Al_site_A": 0.12}, "emptiest_Al_site_before_it_was_emptied": {"height_A": 0.15, "neighbours_A": {"Al": [2.65, 2.66, 2.66, 2.66, 2.67, 2.67, 2.67, 2.71, 2.8, 2.8]}, "next_atom_beyond_those_A": 3.65, "Voronoi_volume_A3": 14.9}, "nearest_atom_to_that_site_now_A": 2.41, "Ti_to_that_A": 3.56, "over_the_lowest_form_eV": {"r²SCAN": 0.05}}, {"form": "D", "Ti": {"height_A": 1.82, "neighbours_A": {"Al": [2.65, 2.75, 2.79, 2.79, 2.79, 2.8, 2.8, 2.81, 2.84, 2.85, 2.86, 2.98]}, "next_atom_beyond_those_A": 3.96, "Voronoi_volume_A3": 15.6, "from_the_nearest_Al_site_A": 0.03}, "emptiest_Al_site_before_it_was_emptied": {"height_A": 2.45, "neighbours_A": {"Al": [2.65, 2.74, 2.74, 2.82, 2.84, 2.84, 2.87, 2.87, 2.94, 2.97]}, "next_atom_beyond_those_A": 3.59, "Voronoi_volume_A3": 17.5}, "nearest_atom_to_that_site_now_A": 1.49, "Ti_to_that_A": 3.8, "host_atoms_well_off_their_sites": 1, "over_the_lowest_form_eV": {"r²SCAN": 0.35}}, {"form": "E", "Ti": {"height_A": 1.2, "neighbours_A": {"Al": [2.7, 2.77, 2.81, 2.84, 2.85, 2.86, 2.92, 2.98, 2.98, 3.0, 3.15, 3.15, 3.42]}, "next_atom_beyond_those_A": 3.98, "Voronoi_volume_A3": 17.9, "from_the_nearest_Al_site_A": 0.46}, "emptiest_Al_site_before_it_was_emptied": {"height_A": 0.15, "neighbours_A": {"Al": [2.65, 2.66, 2.66, 2.66, 2.67, 2.67, 2.67, 2.71, 2.8, 2.8]}, "next_atom_beyond_those_A": 3.65, "Voronoi_volume_A3": 14.9}, "nearest_atom_to_that_site_now_A": 1.85, "Ti_to_that_A": 2.27, "host_atoms_well_off_their_sites": 1, "over_the_lowest_form_eV": {"r²SCAN": 0.42}}, {"form": "F", "Ti": {"height_A": 0.02, "neighbours_A": {"Al": [2.62, 2.63, 2.67, 2.67, 2.67, 2.72, 2.73, 2.73, 2.76, 2.82, 3.17]}, "next_atom_beyond_those_A": 3.78, "Voronoi_volume_A3": 14.8, "from_the_nearest_Al_site_A": 0.18}, "emptiest_Al_site_before_it_was_emptied": {"height_A": 0.15, "neighbours_A": {"Al": [2.65, 2.66, 2.66, 2.66, 2.67, 2.67, 2.67, 2.71, 2.8, 2.8]}, "next_atom_beyond_those_A": 3.65, "Voronoi_volume_A3": 14.9}, "nearest_atom_to_that_site_now_A": 1.91, "Ti_to_that_A": 3.92, "host_atoms_well_off_their_sites": 1, "over_the_lowest_form_eV": {"r²SCAN": 0.44}}, {"form": "G", "Ti": {"height_A": 0.14, "neighbours_A": {"Al": [2.65, 2.65, 2.66, 2.66, 2.66, 2.66, 2.67, 2.67, 2.75, 2.75]}, "next_atom_beyond_those_A": 3.66, "Voronoi_volume_A3": 14.7, "from_the_nearest_Al_site_A": 0.03}, "emptiest_Al_site_before_it_was_emptied": {"height_A": 3.43, "neighbours_A": {"Al": [2.75, 2.75, 2.77, 2.79, 2.79, 2.81, 2.84, 2.84, 2.87, 2.88, 2.88, 2.91]}, "next_atom_beyond_those_A": 3.65, "Voronoi_volume_A3": 15.9}, "nearest_atom_to_that_site_now_A": 2.62, "Ti_to_that_A": 3.65, "over_the_lowest_form_eV": {"r²SCAN": 0.87}}, {"form": "H", "Ti": {"height_A": 2.0, "neighbours_A": {"Al": [2.73, 2.75, 2.77, 2.77, 2.85, 2.85, 2.89, 2.9, 2.9, 2.92, 2.92]}, "next_atom_beyond_those_A": 3.81, "Voronoi_volume_A3": 17.5, "from_the_nearest_Al_site_A": 0.04}, "emptiest_Al_site_before_it_was_emptied": {"height_A": 1.85, "neighbours_A": {"Al": [2.65, 2.72, 2.79, 2.79, 2.81, 2.81, 2.83, 2.83, 2.91, 2.91, 2.91, 3.02]}, "next_atom_beyond_those_A": 3.81, "Voronoi_volume_A3": 16.0}, "nearest_atom_to_that_site_now_A": 2.5, "Ti_to_that_A": 2.77, "host_atoms_well_off_their_sites": 1, "over_the_lowest_form_eV": {"r²SCAN": 0.94}}], "lowest_form_over_the_lowest_state_of_Ti_here_eV": {"r²SCAN": 0.31, "PBEsol": 0.31, "RPBE": 0.27}, "main_hops": [{"hop": 1, "between_forms": ["F", "E"], "atoms_that_move_A": [["Ti", 2.11], ["Al", 2.09], ["Al", 0.9], ["Al", 0.89]], "Ti_at_the_top": {"height_A": 0.54, "neighbours_A": {"Al": [2.67, 2.68, 2.72, 2.76, 2.79, 2.82, 2.86, 3.0, 3.28, 3.34, 3.34]}, "next_atom_beyond_those_A": 3.72, "Voronoi_volume_A3": 19.0}, "top_over_its_two_ends_eV": {"r²SCAN": [0.49, 0.52]}, "top_over_the_lowest_form_eV": {"r²SCAN": 0.93}}, {"hop": 2, "between_forms": ["F", "G"], "atoms_that_move_A": [["Al", 2.33], ["Al", 2.0], ["Al", 0.9]], "Al_at_the_top": {"height_A": 2.18, "neighbours_A": {"Al": [2.6, 2.61, 2.73, 2.73, 2.74, 2.74], "Ti": [2.63]}, "next_atom_beyond_those_A": 3.1, "Voronoi_volume_A3": 18.3}, "top_over_its_two_ends_eV": {"r²SCAN": [0.57, 0.14]}, "top_over_the_lowest_form_eV": {"r²SCAN": 1.01}}, {"hop": 3, "between_forms": ["D", "H"], "atoms_that_move_A": [["Ti", 2.75], ["Al", 2.55], ["Al", 1.58], ["Al", 0.95]], "Ti_at_the_top": {"height_A": 1.86, "neighbours_A": {"Al": [2.63, 2.64, 2.73, 2.75, 2.8, 2.92, 2.96, 3.21]}, "next_atom_beyond_those_A": 3.35, "Voronoi_volume_A3": 19.7}, "top_over_its_two_ends_eV": {"r²SCAN": [1.48, 0.89]}, "top_over_the_lowest_form_eV": {"r²SCAN": 1.84}}, {"hop": 4, "between_forms": ["one that isn't listed", "one that isn't listed"], "atoms_that_move_A": [["Al", 3.14], ["Al", 2.3], ["Al", 1.4]], "Al_at_the_top": {"height_A": 1.82, "neighbours_A": {"Al": [2.44, 2.54, 2.66, 2.72, 2.79, 2.81], "Ti": [2.54]}, "next_atom_beyond_those_A": 3.24, "Voronoi_volume_A3": 17.7}, "top_over_the_lowest_form_eV": {"r²SCAN": 1.92}}], "lowest_route_along_[001]": {"hops_in_a_repeat": 6, "repeat_A": {"[001]": 3.99, "[1-50]": 0.0}, "highest_hop": 2, "migration_barrier_eV": {"r²SCAN": 1.01, "PBEsol": 0.89, "RPBE": 0.81}}, "lowest_route_along_[1-50]": {"hops_in_a_repeat": 22, "repeat_A": {"[001]": 3.99, "[1-50]": 10.18}, "highest_hop": 4, "migration_barrier_eV": {"r²SCAN": 1.92, "PBEsol": 1.73, "RPBE": 1.58}}}, {"defect": "Ti as an interstitial, or on a site beside an interstitial Al atom", "searched": {"PET-MAD": {"starts": 235, "forms": 180, "paths": 2104}, "r²SCAN": {"forms": 31, "paths": 7, "further_tops_looked_at": 65}}, "forms": [{"form": "A", "Ti": {"height_A": 0.13, "neighbours_A": {"Al": [2.73, 2.74, 2.77, 2.79, 2.81, 2.81, 2.82, 2.82, 2.82, 2.82, 2.83, 2.84]}, "next_atom_beyond_those_A": 4.0, "Voronoi_volume_A3": 15.5, "from_the_nearest_Al_site_A": 0.08}, "Al_atom_farthest_off_a_site": {"height_A": 0.91, "neighbours_A": {"Al": [2.6, 2.63, 2.65, 2.67, 2.73, 2.76, 2.78, 2.89]}, "next_atom_beyond_those_A": 3.27, "Voronoi_volume_A3": 17.3, "from_the_nearest_Al_site_A": 1.54}, "Ti_to_that_A": 6.39, "host_atoms_well_off_their_sites": 4, "over_the_lowest_form_eV": {"r²SCAN": 0.0}}, {"form": "B", "Ti": {"height_A": 0.15, "neighbours_A": {"Al": [2.74, 2.74, 2.77, 2.79, 2.81, 2.82, 2.82, 2.82, 2.82, 2.82, 2.82, 2.83]}, "next_atom_beyond_those_A": 4.01, "Voronoi_volume_A3": 15.5, "from_the_nearest_Al_site_A": 0.09}, "Al_atom_farthest_off_a_site": {"height_A": 0.9, "neighbours_A": {"Al": [2.59, 2.62, 2.65, 2.66, 2.76, 2.78, 2.8, 2.9]}, "next_atom_beyond_those_A": 3.24, "Voronoi_volume_A3": 17.3, "from_the_nearest_Al_site_A": 1.56}, "Ti_to_that_A": 6.36, "host_atoms_well_off_their_sites": 4, "over_the_lowest_form_eV": {"r²SCAN": 0.0}}, {"form": "C", "Ti": {"height_A": 2.13, "neighbours_A": {"Al": [2.72, 2.73, 2.73, 2.75, 2.81, 2.81, 2.82, 2.82, 2.82, 2.82, 2.86, 2.86]}, "next_atom_beyond_those_A": 4.0, "Voronoi_volume_A3": 15.4, "from_the_nearest_Al_site_A": 0.05}, "Al_atom_farthest_off_a_site": {"height_A": 0.68, "neighbours_A": {"Al": [2.6, 2.61, 2.66, 2.68, 2.8, 2.81, 2.82, 2.91, 3.03, 3.13]}, "next_atom_beyond_those_A": 3.72, "Voronoi_volume_A3": 17.2, "from_the_nearest_Al_site_A": 1.89}, "Ti_to_that_A": 4.7, "host_atoms_well_off_their_sites": 5, "over_the_lowest_form_eV": {"r²SCAN": 0.1}}, {"form": "D", "Ti": {"height_A": 1.55, "neighbours_A": {"Al": [2.65, 2.7, 2.7, 2.7, 2.73, 2.73, 2.77, 2.81, 2.81, 2.81, 2.86]}, "next_atom_beyond_those_A": 3.82, "Voronoi_volume_A3": 15.4, "from_the_nearest_Al_site_A": 0.1}, "Al_atom_farthest_off_a_site": {"height_A": 0.24, "neighbours_A": {"Al": [2.58, 2.6, 2.72, 2.73, 2.74, 2.74, 2.79, 2.81, 2.88], "Ti": [2.7]}, "next_atom_beyond_those_A": 3.69, "Voronoi_volume_A3": 15.9, "from_the_nearest_Al_site_A": 2.13}, "Ti_to_that_A": 2.7, "host_atoms_well_off_their_sites": 1, "over_the_lowest_form_eV": {"r²SCAN": 0.37}}, {"form": "E", "Ti": {"height_A": 2.18, "neighbours_A": {"Al": [2.67, 2.74, 2.74, 2.79, 2.8, 2.83, 2.83, 2.83, 2.84, 2.85, 2.96, 2.97]}, "next_atom_beyond_those_A": 3.95, "Voronoi_volume_A3": 15.8, "from_the_nearest_Al_site_A": 0.23}, "Al_atom_farthest_off_a_site": {"height_A": 1.05, "neighbours_A": {"Al": [2.45, 2.62, 2.62, 2.64, 2.76, 2.76, 2.93, 2.93], "Ti": [2.67]}, "next_atom_beyond_those_A": 3.56, "Voronoi_volume_A3": 16.1, "from_the_nearest_Al_site_A": 1.54}, "Ti_to_that_A": 2.67, "host_atoms_well_off_their_sites": 2, "over_the_lowest_form_eV": {"r²SCAN": 0.46}}, {"form": "F", "Ti": {"height_A": 0.67, "neighbours_A": {"Al": [2.59, 2.64, 2.71, 2.71, 2.77, 2.77, 2.8, 2.85, 2.87, 2.92]}, "next_atom_beyond_those_A": 3.35, "Voronoi_volume_A3": 16.5, "from_the_nearest_Al_site_A": 1.95}, "host_atoms_well_off_their_sites": 4, "over_the_lowest_form_eV": {"r²SCAN": 0.61}}, {"form": "G", "Ti": {"height_A": 1.71, "neighbours_A": {"Al": [2.58, 2.65, 2.67, 2.7, 2.7, 2.7, 2.75, 2.75, 2.79, 2.83, 3.1]}, "next_atom_beyond_those_A": 3.57, "Voronoi_volume_A3": 14.9, "from_the_nearest_Al_site_A": 0.3}, "Al_atom_farthest_off_a_site": {"height_A": 0.42, "neighbours_A": {"Al": [2.65, 2.73, 2.74, 2.74, 2.76, 2.76, 2.79, 2.83, 2.83]}, "next_atom_beyond_those_A": 3.72, "Voronoi_volume_A3": 17.9, "from_the_nearest_Al_site_A": 2.05}, "Ti_to_that_A": 4.75, "host_atoms_well_off_their_sites": 3, "over_the_lowest_form_eV": {"r²SCAN": 1.04}}], "lowest_form_over_the_lowest_state_of_Ti_here_eV": {"r²SCAN": 0.19, "PBEsol": 0.15, "RPBE": 0.12}, "main_hops": [{"hop": 1, "between_forms": ["F", "D"], "atoms_that_move_A": [["Ti", 2.38], ["Al", 2.25], ["Al", 1.44], ["Al", 1.38], ["Al", 1.31], ["Al", 1.12]], "Ti_at_the_top": {"height_A": 1.1, "neighbours_A": {"Al": [2.62, 2.64, 2.65, 2.71, 2.73, 2.79, 2.8, 2.86]}, "next_atom_beyond_those_A": 3.27, "Voronoi_volume_A3": 17.6}, "top_over_its_two_ends_eV": {"r²SCAN": [0.46, 0.7]}, "top_over_the_lowest_form_eV": {"r²SCAN": 1.07}}, {"hop": 2, "between_forms": ["G", "E"], "atoms_that_move_A": [["Ti", 3.7], ["Al", 2.31], ["Al", 2.09], ["Al", 2.07], ["Al", 1.67]], "Ti_at_the_top": {"height_A": 2.0, "neighbours_A": {"Al": [2.52, 2.56, 2.71, 2.74, 2.81, 2.87, 2.96, 3.08, 3.17]}, "next_atom_beyond_those_A": 3.35, "Voronoi_volume_A3": 17.9}, "top_over_its_two_ends_eV": {"r²SCAN": [0.88, 1.47]}, "top_over_the_lowest_form_eV": {"r²SCAN": 1.92}}], "lowest_route_along_[001]": {"hops_in_a_repeat": 4, "repeat_A": {"[001]": 4.0, "[1-50]": 0.0}, "highest_hop": 1, "migration_barrier_eV": {"r²SCAN": 1.07, "PBEsol": 1.06, "RPBE": 1.0}}, "lowest_route_along_[1-50]": {"hops_in_a_repeat": 15, "repeat_A": {"[001]": 0.0, "[1-50]": 10.18}, "highest_hop": 2, "migration_barrier_eV": {"r²SCAN": 1.92, "PBEsol": 1.73, "RPBE": 1.62}}}], "result": {"in the perfect crystal": {"carried_in_r²SCAN_by": "Ti in place of Al, with one Al vacancy", "activation_energy_eV": {"r²SCAN": 2.32, "PBEsol": 2.26, "RPBE": 2.06}}, "along [001]": {"carried_in_r²SCAN_by": "Ti as an interstitial, or on a site beside an interstitial Al atom", "activation_energy_eV": {"r²SCAN": 1.26, "PBEsol": 1.2, "RPBE": 1.08}}, "along [1-50]": {"carried_in_r²SCAN_by": "Ti as an interstitial, or on a site beside an interstitial Al atom", "activation_energy_eV": {"r²SCAN": 2.12, "PBEsol": 1.88, "RPBE": 1.74}}, "segregation_energy_eV_negative_if_bound": {"r²SCAN": -0.17, "PBEsol": -0.14, "RPBE": -0.12}, "easiest_top_over_the_lowest_state_in_the_perfect_crystal_eV": {"r²SCAN": 1.09, "PBEsol": 1.06, "RPBE": 0.96}, "easiest_direction_less_the_perfect_crystal_eV": {"r²SCAN": -1.06, "PBEsol": -1.06, "RPBE": -0.98}, "agreement": "The methods agree on the sign. In r²SCAN, PBEsol and RPBE the activation energy is lower along the boundary. They span 0.08 eV, or 8% of the largest.", "with_the_segregation_energy_counted": {"about": "That difference plus the segregation energy is the change in the activation energy of the flux of Ti, while it's dilute and in equilibrium with the perfect crystal. A strongly bound one soon fills its sites, and then gains less.", "easiest_direction_less_the_perfect_crystal_eV": {"r²SCAN": -1.23, "PBEsol": -1.2, "RPBE": -1.09}, "agreement": "The methods agree on the sign. In r²SCAN, PBEsol and RPBE that flux has a lower activation energy along the boundary. They span 0.14 eV, or 11% of the largest."}, "log10_rates": {"about": "The common logarithm of (kT/h) exp(−E/kT), per second, with that activation energy as E. The prefactor is assumed, and entropies and correlation are left out, so it may be off by a few powers of ten.", "at_100_C": {"easiest direction": {"r²SCAN": -4.1, "PBEsol": -3.3, "RPBE": -1.7, "spread": 2.4}, "perfect crystal": {"r²SCAN": -18.4, "PBEsol": -17.6, "RPBE": -14.9, "spread": 3.5}}, "at_400_C": {"easiest direction": {"r²SCAN": 3.7, "PBEsol": 4.2, "RPBE": 5.1, "spread": 1.4}, "perfect crystal": {"r²SCAN": -4.2, "PBEsol": -3.8, "RPBE": -2.3, "spread": 1.9}}}}, "structures": {"of": "Ti as an interstitial, or on a site beside an interstitial Al atom, at the boundary, relaxed in r²SCAN", "cell_A": [[11.984, 0.0, 0.0], [0.0, 10.1844, 0.0], [0.0, 0.0, 27.3918]], "boundary_at_z_A": 13.7, "symbols": "Al Al Al Al Al Al Al Al Al Al Al Al Al Al Al Al Al Al Al Al Al Al Al Al Al Al Al Al Al Al Al Al Al Al Al Al Al Al Al Al Al Al Al Al Al Al Al Al Al Al Al Al Al Al Al Al Al Al Al Al Al Al Al Al Al Al Al Al Al Al Al Al Al Al Al Al Al Al Al Al Al Al Al Al Al Al Al Al Al Al Al Al Al Al Al Al Al Al Al Al Al Al Al Al Al Al Al Al Al Al Al Al Al Al Al Al Al Al Al Al Al Al Al Al Al Al Al Al Al Al Al Al Al Al Al Al Al Al Al Al Al Al Al Al Al Al Al Al Al Al Al Al Al Al Al Al Al Al Al Al Al Al Al Al Al Al Al Al Al Al Al Al Al Al Al Al Al Al Al Al Al Al Al Al Al Al Al Al Al Al Al Al Al Al Al Al Al Al Al Al Al Al Al Al Ti", "lowest_form_A": [[1.0, 6.85, 0.13], [1.0, 0.68, 0.15], [3.0, 8.91, 0.15], [3.0, 4.81, 0.49], [1.0, 2.98, 1.49], [3.0, 0.99, 1.9], [3.0, 7.18, 25.4], [1.0, 9.13, 25.54], [3.0, 1.05, 25.82], [1.0, 3.08, 26.28], [4.99, 6.85, 0.13], [4.99, 0.68, 0.15], [6.99, 8.91, 0.15], [6.99, 4.81, 0.49], [4.99, 2.98, 1.49], [6.99, 0.99, 1.9], [6.99, 7.18, 25.4], [4.99, 9.13, 25.54], [6.99, 1.05, 25.82], [4.99, 3.08, 26.28], [8.99, 6.85, 0.13], [8.99, 0.68, 0.15], [10.98, 8.91, 0.15], [10.98, 4.81, 0.49], [8.99, 2.98, 1.49], [10.98, 0.99, 1.9], [10.98, 7.18, 25.4], [8.99, 9.13, 25.54], [10.98, 1.05, 25.82], [8.99, 3.08, 26.28], [1.0, 9.07, 2.13], [3.0, 7.14, 2.3], [0.99, 5.32, 2.74], [3.0, 3.36, 3.29], [1.0, 1.32, 3.76], [3.0, 9.5, 4.07], [0.99, 7.55, 4.4], [2.99, 5.64, 4.78], [1.0, 3.7, 5.2], [3.0, 1.72, 5.63], [0.99, 9.91, 6.0], [2.99, 7.94, 6.38], [1.0, 6.0, 6.77], [2.99, 4.05, 7.16], [0.99, 2.1, 7.55], [2.99, 0.12, 7.94], [0.99, 8.33, 8.33], [2.98, 6.36, 8.72], [0.99, 4.42, 9.15], [2.97, 2.48, 9.52], [0.99, 0.54, 9.85], [2.98, 8.73, 10.24], [1.0, 6.73, 10.7], [2.96, 4.76, 11.16], [0.99, 2.93, 11.64], [2.96, 1.0, 11.82], [0.99, 9.14, 12.1], [2.96, 7.06, 12.62], [2.89, 3.28, 13.8], [2.98, 9.51, 13.86], [-0.92, 3.26, 13.79], [0.98, 5.46, 14.31], [2.92, 7.28, 15.28], [2.97, 1.19, 15.82], [0.98, 3.06, 15.96], [2.93, 4.92, 16.5], [0.97, 6.9, 17.1], [2.95, 8.94, 17.54], [0.98, 0.73, 17.84], [2.96, 2.66, 18.13], [0.98, 4.57, 18.53], [2.97, 6.52, 19.0], [0.99, 8.5, 19.42], [2.98, 0.31, 19.79], [0.99, 2.26, 20.14], [3.0, 4.2, 20.52], [0.99, 6.12, 20.93], [2.99, 8.08, 21.33], [0.99, 10.06, 21.71], [3.0, 1.85, 22.08], [1.0, 3.81, 22.48], [3.0, 5.74, 22.92], [1.0, 7.65, 23.28], [3.0, 9.61, 23.63], [1.0, 1.42, 23.97], [3.0, 3.44, 24.43], [1.0, 5.38, 24.95], [5.0, 9.08, 2.14], [6.99, 7.14, 2.3], [4.99, 5.31, 2.74], [6.99, 3.36, 3.29], [4.99, 1.32, 3.76], [6.99, 9.5, 4.07], [4.99, 7.55, 4.4], [6.99, 5.64, 4.78], [4.99, 3.7, 5.21], [6.99, 1.71, 5.63], [4.99, 9.91, 6.01], [6.99, 7.94, 6.37], [4.99, 5.99, 6.77], [6.99, 4.04, 7.16], [4.98, 2.09, 7.57], [6.98, 0.12, 7.94], [4.98, 8.32, 8.31], [6.99, 6.34, 8.73], [4.96, 4.4, 9.13], [6.98, 2.45, 9.51], [4.98, 0.49, 9.87], [6.98, 8.72, 10.19], [4.93, 6.71, 10.64], [6.99, 4.71, 11.1], [4.99, 2.81, 11.5], [6.98, 0.9, 11.84], [4.98, 9.06, 12.14], [6.99, 7.06, 12.36], [6.99, 3.24, 13.75], [6.98, 9.32, 13.96], [4.99, 1.25, 13.8], [4.94, 5.0, 13.08], [5.58, 7.0, 14.61], [4.92, 9.36, 15.68], [6.97, 1.15, 15.82], [5.0, 3.18, 15.87], [6.96, 5.16, 16.35], [4.92, 6.96, 17.15], [6.97, 8.91, 17.46], [4.98, 0.79, 17.82], [6.97, 2.74, 18.06], [4.96, 4.57, 18.47], [6.97, 6.53, 18.96], [4.99, 8.53, 19.4], [6.98, 0.32, 19.73], [4.99, 2.28, 20.11], [6.98, 4.2, 20.5], [4.98, 6.14, 20.91], [6.98, 8.09, 21.32], [5.0, 10.06, 21.7], [6.98, 1.85, 22.06], [4.99, 3.82, 22.48], [6.99, 5.75, 22.92], [4.99, 7.65, 23.27], [6.99, 9.6, 23.63], [5.0, 1.42, 23.97], [6.99, 3.44, 24.42], [4.99, 5.37, 24.95], [8.99, 9.08, 2.14], [10.98, 7.14, 2.3], [8.98, 5.31, 2.74], [10.98, 3.37, 3.28], [8.98, 1.32, 3.76], [10.98, 9.5, 4.07], [8.99, 7.55, 4.4], [10.98, 5.64, 4.78], [8.98, 3.7, 5.21], [10.98, 1.72, 5.63], [8.98, 9.91, 6.01], [10.99, 7.94, 6.38], [8.99, 5.99, 6.77], [10.98, 4.05, 7.16], [8.99, 2.09, 7.57], [10.98, 0.12, 7.93], [8.98, 8.32, 8.31], [11.0, 6.36, 8.72], [9.01, 4.4, 9.13], [10.99, 2.48, 9.52], [8.98, 0.5, 9.87], [10.99, 8.74, 10.24], [9.04, 6.71, 10.64], [11.01, 4.77, 11.17], [8.97, 2.82, 11.51], [11.0, 1.0, 11.82], [8.97, 9.07, 12.13], [11.04, 7.07, 12.6], [9.04, 5.03, 13.08], [10.97, 9.51, 13.85], [8.96, 1.25, 13.81], [8.31, 6.98, 14.66], [11.0, 7.27, 15.26], [9.02, 9.35, 15.68], [10.98, 1.19, 15.82], [8.95, 3.18, 15.88], [11.0, 4.91, 16.49], [9.02, 6.95, 17.17], [10.99, 8.94, 17.54], [8.97, 0.79, 17.81], [10.99, 2.66, 18.13], [8.98, 4.57, 18.48], [10.98, 6.52, 19.0], [8.97, 8.54, 19.4], [10.97, 0.31, 19.79], [8.97, 2.28, 20.12], [10.96, 4.19, 20.53], [8.97, 6.14, 20.91], [10.97, 8.08, 21.33], [8.97, 10.06, 21.7], [10.98, 1.85, 22.08], [8.98, 3.82, 22.48], [10.98, 5.74, 22.92], [8.98, 7.65, 23.27], [10.98, 9.61, 23.63], [8.98, 1.42, 23.97], [10.98, 3.44, 24.43], [8.99, 5.37, 24.94], [0.98, 9.3, 15.64], [0.98, 11.38, 13.82]], "top_of_the_easiest_route_A": [[1.0, 6.85, 0.13], [1.0, 0.68, 0.15], [3.0, 8.91, 0.15], [3.0, 4.81, 0.49], [1.0, 2.98, 1.49], [3.0, 0.99, 1.9], [3.0, 7.18, 25.4], [1.0, 9.13, 25.54], [3.0, 1.05, 25.82], [1.0, 3.08, 26.28], [4.99, 6.85, 0.13], [4.99, 0.68, 0.15], [6.99, 8.91, 0.15], [6.99, 4.81, 0.49], [4.99, 2.98, 1.49], [6.99, 0.99, 1.9], [6.99, 7.18, 25.4], [4.99, 9.13, 25.54], [6.99, 1.05, 25.82], [4.99, 3.08, 26.28], [8.99, 6.85, 0.13], [8.99, 0.68, 0.15], [10.98, 8.91, 0.15], [10.98, 4.81, 0.49], [8.99, 2.98, 1.49], [10.98, 0.99, 1.9], [10.98, 7.18, 25.4], [8.99, 9.13, 25.54], [10.98, 1.05, 25.82], [8.99, 3.08, 26.28], [1.0, 9.08, 2.14], [3.0, 7.14, 2.3], [1.0, 5.32, 2.73], [3.0, 3.36, 3.28], [0.99, 1.32, 3.76], [3.0, 9.5, 4.08], [0.99, 7.56, 4.4], [2.99, 5.65, 4.77], [0.99, 3.7, 5.21], [2.99, 1.72, 5.63], [0.98, 9.91, 6.01], [2.99, 7.94, 6.37], [0.99, 6.0, 6.76], [2.99, 4.05, 7.15], [0.98, 2.09, 7.57], [2.98, 0.12, 7.93], [0.98, 8.33, 8.31], [2.98, 6.35, 8.71], [0.97, 4.4, 9.12], [2.97, 2.46, 9.51], [0.98, 0.51, 9.9], [2.96, 8.72, 10.2], [0.93, 6.71, 10.6], [2.98, 4.72, 11.08], [1.0, 2.88, 11.56], [2.96, 0.92, 11.85], [1.02, 9.02, 12.2], [2.94, 7.05, 12.36], [2.95, 3.29, 13.8], [3.01, 9.43, 13.97], [0.98, 1.3, 13.82], [0.97, 5.16, 13.12], [4.69, 7.26, 14.3], [0.93, 9.39, 15.66], [3.0, 1.2, 15.84], [0.99, 3.14, 15.97], [2.96, 5.06, 16.44], [0.95, 6.91, 17.21], [2.94, 8.84, 17.36], [1.01, 0.76, 17.81], [2.99, 2.73, 18.09], [0.99, 4.55, 18.55], [3.01, 6.52, 19.0], [1.01, 8.51, 19.4], [3.0, 0.28, 19.73], [1.01, 2.25, 20.13], [3.0, 4.19, 20.53], [1.01, 6.13, 20.94], [3.0, 8.08, 21.32], [1.0, 10.05, 21.7], [3.0, 1.84, 22.06], [1.0, 3.81, 22.49], [3.0, 5.74, 22.93], [1.0, 7.65, 23.28], [3.0, 9.6, 23.63], [1.0, 1.42, 23.97], [3.0, 3.43, 24.43], [1.0, 5.37, 24.95], [5.0, 9.08, 2.14], [6.99, 7.14, 2.3], [4.99, 5.32, 2.73], [6.99, 3.36, 3.29], [4.99, 1.32, 3.76], [6.99, 9.5, 4.07], [4.99, 7.56, 4.4], [6.99, 5.65, 4.78], [4.99, 3.7, 5.21], [6.99, 1.71, 5.63], [5.0, 9.91, 6.01], [6.99, 7.95, 6.38], [4.99, 6.0, 6.76], [6.99, 4.05, 7.15], [4.99, 2.09, 7.56], [6.98, 0.12, 7.95], [4.98, 8.32, 8.32], [6.99, 6.35, 8.72], [4.99, 4.41, 9.11], [6.99, 2.48, 9.51], [4.97, 0.5, 9.86], [6.98, 8.71, 10.24], [5.01, 6.7, 10.66], [7.0, 4.75, 11.15], [4.97, 2.8, 11.48], [6.99, 0.98, 11.81], [4.99, 9.09, 12.09], [7.02, 7.02, 12.63], [7.08, 3.33, 13.81], [6.96, 9.48, 13.87], [4.99, 1.29, 13.8], [4.99, 4.97, 13.08], [7.14, 7.26, 15.29], [5.04, 9.44, 15.74], [6.99, 1.19, 15.84], [4.98, 3.18, 15.89], [7.02, 4.91, 16.51], [4.97, 6.93, 17.0], [7.02, 8.93, 17.53], [4.98, 0.8, 17.85], [6.98, 2.68, 18.14], [4.98, 4.6, 18.46], [6.98, 6.52, 18.95], [4.97, 8.51, 19.34], [6.99, 0.3, 19.77], [4.99, 2.28, 20.13], [6.98, 4.19, 20.53], [5.0, 6.13, 20.9], [6.98, 8.08, 21.31], [4.99, 10.05, 21.68], [6.99, 1.84, 22.08], [4.99, 3.82, 22.48], [6.99, 5.74, 22.93], [5.0, 7.65, 23.27], [6.99, 9.6, 23.62], [4.99, 1.42, 23.96], [6.99, 3.43, 24.43], [5.0, 5.37, 24.95], [8.99, 9.08, 2.14], [10.98, 7.14, 2.3], [8.98, 5.32, 2.73], [10.98, 3.36, 3.29], [8.99, 1.32, 3.76], [10.98, 9.5, 4.08], [8.98, 7.55, 4.4], [10.98, 5.65, 4.78], [8.98, 3.7, 5.21], [10.98, 1.72, 5.64], [8.98, 9.91, 6.02], [10.97, 7.95, 6.38], [8.98, 6.0, 6.76], [10.97, 4.05, 7.16], [8.98, 2.1, 7.56], [10.97, 0.13, 7.96], [8.98, 8.34, 8.34], [10.95, 6.36, 8.72], [8.98, 4.41, 9.15], [10.97, 2.5, 9.52], [8.98, 0.55, 9.89], [10.98, 8.73, 10.26], [8.97, 6.72, 10.69], [10.97, 4.77, 11.18], [8.99, 2.94, 11.63], [10.97, 1.0, 11.81], [8.96, 9.09, 12.11], [10.94, 7.07, 12.6], [10.93, 3.3, 13.81], [10.95, 9.5, 13.84], [8.97, 1.25, 13.84], [9.05, 5.43, 14.3], [11.1, 7.23, 15.24], [9.01, 9.25, 15.63], [10.98, 1.16, 15.84], [9.0, 3.07, 16.02], [10.98, 4.89, 16.52], [9.07, 6.87, 17.08], [10.96, 8.93, 17.54], [8.98, 0.72, 17.8], [10.98, 2.64, 18.15], [8.99, 4.56, 18.54], [10.98, 6.5, 19.02], [8.99, 8.48, 19.4], [10.99, 0.3, 19.77], [8.99, 2.24, 20.13], [10.99, 4.18, 20.54], [8.97, 6.12, 20.93], [10.99, 8.07, 21.33], [8.99, 10.04, 21.7], [10.98, 1.84, 22.08], [8.98, 3.8, 22.48], [10.98, 5.74, 22.93], [8.98, 7.65, 23.28], [10.98, 9.6, 23.63], [8.99, 1.41, 23.97], [10.98, 3.43, 24.43], [8.99, 5.37, 24.95], [1.94, 7.09, 14.79]]}, "notes_on_the_results": {"doubts": ["For Ti as an interstitial, or on a site beside an interstitial Al atom, at the boundary: at its highest point along [1-50] the two sides have sheared by 0.6 Å, which one defect couldn't do to a wide boundary, so that barrier may depend on the cell's width.", "For Ti as an interstitial, or on a site beside an interstitial Al atom, at the boundary: its highest hop along [001] moves 6 atoms at once, by 9.9 Å in all, in a cell only 10.2 Å wide, so its barrier may depend on that width.", "For Ti as an interstitial, or on a site beside an interstitial Al atom, at the boundary: its highest hop along [1-50] moves 5 atoms at once, by 11.8 Å in all, in a cell only 10.2 Å wide, so its barrier may depend on that width."]}, "run_times": ["search for forms and paths on the learned potential PET-MAD, 32 runs (107 to 205 atoms): 2 to 4,592 s each on 8 vCPUs (AMD EPYC, AMD EPYC 9755, Intel Xeon).", "search for forms and paths on the learned potential PET-MAD, 3 runs (203 to 205 atoms): 39 to 19,178 s each on 16 vCPUs (AMD EPYC, AMD EPYC 9755, Intel Xeon).", "force constants on the learned potential PET-MAD, from which DFT's optimiser starts, 23 runs (203 to 205 atoms): 68 to 584 s each on 8 vCPUs (AMD EPYC, AMD EPYC 9755, Intel Xeon).", "r²SCAN relaxations of forms, paths and saddles in the DFT code, 33 runs (203 to 205 atoms): 14 to 204 s each on one H100.", "r²SCAN single point, with a search for lower electronic states, in the DFT code, 31 runs (107 to 256 atoms): 18 to 40 s each on one H100.", "PBEsol stresses of the perfect crystal, for its lattice, in the DFT code (1 atoms): 4 s on 16 vCPUs (AMD EPYC).", "PBEsol single point, with a search for lower electronic states, in the DFT code, 13 runs (107 to 205 atoms): 10 to 30 s each on one H100.", "RPBE stresses of the perfect crystal, for its lattice, in the DFT code (1 atoms): 4 s on 16 vCPUs (AMD EPYC).", "RPBE single point, with a search for lower electronic states, in the DFT code, 13 runs (107 to 205 atoms): 11 to 26 s each on one H100.", "r²SCAN relaxations of forms, paths and saddles in the DFT code, 5 runs (107 to 108 atoms): 82 to 224 s each on 8 vCPUs (AMD EPYC, Intel Xeon).", "PBEsol single point, with a search for lower electronic states, in the DFT code (108 atoms): 85 s on 16 vCPUs (Intel Xeon).", "RPBE single point, with a search for lower electronic states, in the DFT code (108 atoms): 46 s on 16 vCPUs (AMD EPYC).", "r²SCAN single point, with a search for lower electronic states, in the DFT code (108 atoms): 119 s on 8 vCPUs (AMD EPYC).", "r²SCAN relaxation, 2 runs (108 to 256 atoms): 21 to 147 s each on 8 vCPUs (AMD EPYC, Intel Xeon)."]}